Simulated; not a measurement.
{"formula": "Hf6MnGa2", "space_group": "P-62m", "property": "orbital make-up of the electronic states", "method": {"name": "r²SCAN, with Löwdin's projections of the states", "program": "our DFT code", "known_error": "In our tests on 61 crystals, our DFT code and VASP agreed within 0.05 eV on a centre and 1 point on a share nine times in ten, but another choice of orbitals often changes a share by 10 to 60% of itself, and typically moves a centre by 0.1 eV, or by 0.3 for an early metal's d and 0.7 for a metal's p."}, "notes": ["Our DFT code projects the states on free atoms' orbitals, made orthogonal by Löwdin's method, and our own script averages over energy, so counts and shares are approximate.", "A shell's centre is the mean energy of the middle 80% of its filled states, over all its element's atoms, and its marks are the means around their 10% and 90% points. Its count includes its share of the bonds, so a formally empty shell has one too.", "Energies are from the Fermi level, and states are counted down to −12 eV, or −17 for Hf 5d, Ga 4s and Ga 4p. A shell may have gaps between its marks, so its centre is a mean and needn't be a level. Weight in a distant band can pull a mark far out, and the centre too.", "Densities of states are of both spins, and are converged to about 5%, except beside narrow peaks and in dips. Those at the Fermi level are averaged over about 0.1 eV, so beside a steep edge they take in its tail.", "The rest of the states lies in shells that aren't named, such as most elements' outer s, or in no orbital, as between the atoms. Most metals' empty p shells aren't projected on, so their neighbours' counts and shares take in part of that weight.", "These states are calculated without spin–orbit coupling, which would split Hf 5d.", "The remaining notes are on the crystal's structure and ground state.", "r²SCAN can give a metal moments that are too large, or that the real one lacks, and can choose the wrong order."], "caution": "The crystal's structure or ground state is in some doubt; see the notes after the results.", "structure": {"cell": {"a": 7.688, "c": 3.425}, "sites": [["Hf", "3f", 0.3935, 0, 0], ["Hf", "3g", 0.7421, 0, 0.5], ["Mn", "1a", 0, 0, 0], ["Ga", "2d", "1/3", "2/3", 0.5]], "relaxed_in": "r²SCAN", "starting_structure": "a calculated one from the Alexandria database"}, "values": {"filled_shells": {"Hf 5d": {"electrons_per_atom": 3.0, "centre_eV": -1.7, "lower_mark_eV": -4.3, "upper_mark_eV": -0.3}, "Mn 3d": {"electrons_per_atom": 5.8, "centre_eV": -2.4, "lower_mark_eV": -3.4, "upper_mark_eV": -0.8}, "Ga 4s": {"electrons_per_atom": 1.1, "centre_eV": -6.63, "lower_mark_eV": -8.2, "upper_mark_eV": -3.1}, "Ga 4p": {"electrons_per_atom": 2.5, "centre_eV": -2.37, "lower_mark_eV": -5.2, "upper_mark_eV": -0.7}}, "states_at_the_fermi_level_per_eV_per_atom": 0.77, "mean_states_per_eV_per_atom_in_ranges_from_the_fermi_level": {"−1.5 to 0 eV": 1.01, "−0.3 to 0 eV": 0.77, "0 to 0.3 eV": 0.86, "0 to 1.5 eV": 0.73}, "shares_at_the_fermi_level_percent": {"Hf 5d": 72, "Mn 3d": 10, "Ga 4p": 8, "Ga 4s": 1, "the rest": 10}, "states_at_the_fermi_level_per_eV_per_atom_of_its_element": {"Hf 5d": 0.83, "Mn 3d": 0.69, "Ga 4s": 0.019, "Ga 4p": 0.26}}, "ground_state": {"method": "r²SCAN", "program": "our DFT code", "energy_above_hull_meV_per_atom": 51, "magnetic_order": "antiferromagnetic", "kind_of_order_is_decided_in_this_method": false}, "notes_on_the_results": {"notes": ["Within 1.5 eV of the Fermi level the density of states, per eV and atom and averaged over about 0.1 eV, is highest (1.38) at −1.10 eV. It stays above half of that from −1.98 to +0.58 eV, which reaches beyond those 1.5 eV. Within 1.5 eV of the Fermi level it is lowest (0.51) at +1.45 eV.", "The remaining notes are on the crystal's structure and ground state.", "The magnetic order is undecided, since the lowest states are too close to rank with confidence.", "Against the structure on which the magnetic orders were first compared, the lowest one's relaxation shifts atoms by up to 0.05 Å."]}, "run_times": {"this_property": ["Our DFT code, r²SCAN single point with density of states (18 atoms, 6×6×6 k-mesh, 11×11×11 k-mesh for the density of states, spin-polarised): 11 min on 16 vCPUs (Intel Xeon)."]}}